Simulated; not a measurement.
{"formula": "Sc2RuPt", "space_group": "P4/mmm", "property": "plasma frequency and Fermi velocity", "method": {"name": "r²SCAN", "program": "The DFT code and BoltzTraP2 26.3.1", "known_error": "In our tests on 28 metals, its plasma frequencies missed the measured ones by 13% in the median and were mostly too high, most of all in the magnets Fe and FeSn, at 1.7 and 2.6 times the measured."}, "notes": ["BoltzTraP2 interpolated the bands from 1840 irreducible k-points. The sums over the Fermi surface are at 300 K, without spin–orbit coupling. The plasma frequency is Drude's, unscreened. All electrons are taken to have one mean free path λ, which isn't calculated. Correlations that make electrons heavier are left out."], "caution": "The crystal's structure or ground state is in some doubt; see the notes after the results.", "structure": {"cell": {"a": 4.512, "c": 3.308}, "sites": [["Sc", "2e", 0, 0.5, 0.5], ["Ru", "1a", 0, 0, 0], ["Pt", "1c", 0.5, 0.5, 0]], "relaxed_in": "r²SCAN", "starting_structure": "a calculated one from the Open Quantum Materials Database"}, "values": {"plasma_frequency_eV": 4.72, "rms_fermi_velocity_1e5_m_per_s": 7.73, "resistivity_times_mean_free_path_1e-16_ohm_m2": 17.6, "lowest_plasma_frequency_eV": 4.14, "highest_plasma_frequency_eV": 5.71, "resistivity_times_mean_free_path_along_best_axis_1e-16_ohm_m2": 12.5, "resistivity_times_mean_free_path_along_worst_axis_1e-16_ohm_m2": 22.3}, "ground_state": {"method": "r²SCAN", "program": "dft", "energy_above_hull_meV_per_atom": 11, "magnetic_order": "none"}, "notes_on_the_results": {"notes": ["The plasma frequency is 4.14 eV in the ab plane and 5.71 along c, with a root mean square of 4.72. On their own k-mesh, these sums have 0.24 states per eV and atom at the Fermi level.", "The resistivity times λ is 22.3 × 10⁻¹⁶ Ω m² in the ab plane and 12.5 along c, with a harmonic mean of 17.6.", "The remaining notes are on the crystal's structure and ground state.", "The crystal lies 11 meV per atom above another structure of this formula, one from Alexandria in space group P4/mmm too but with its atoms arranged differently."]}, "run_times": {"this_property": ["r²SCAN single point with band energies, 6 runs (4 atoms, 648 k-points): from 6 s (bands at 320 k-points) to 13 s (bands at 684 k-points) on 4 vCPUs, summing to 59 s.", "r²SCAN single point with band energies (4 atoms, 648 k-points, bands at 1,840 k-points): 9 s on 16 vCPUs (AMD EPYC).", "BoltzTraP2, band interpolation and Boltzmann transport, 4 runs (4 atoms): from 10 s (6 bands, 117 irreducible k-points) to 41 s (6 bands, 1,840 irreducible k-points) on 4 vCPUs (AMD EPYC), summing to 75 s.", "Together these used 11 vCPU-minutes."]}}